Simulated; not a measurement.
{"formula": "K3Pm2AcSe6", "space_group": "C2/m", "property": "band gap", "method": {"name": "HSE06, without phonons or spin–orbit coupling, but for the values that name the coupling", "program": "our DFT code", "known_error": "In our tests on six semiconductors with 4f electrons in the core, HSE06's gap was narrower than the measured one, mostly an edge of absorption, by 0.35 eV on average and by up to 0.6."}, "notes": ["HSE06's band edges were sought on its k-mesh, at points where the ground state's bands lie at or near their edges, and where its own levels pointed to a narrower gap. So a place that symmetry doesn't fix is usually taken from those bands, and is only rough.", "Real 4f levels can lie within the gap, and absorb light below it.", "Coordinates of k are in the reciprocal axes of the conventional cell.", "The remaining notes are on the crystal's structure and ground state.", "Pm is calculated as trivalent, with its 4f electrons held in the core, so their moment and levels are left out. Its PAW file is pslibrary's, regenerated with an added f projector that was set by agreement with VASP.", "The ground state's values with spin–orbit coupling are our DFT code's without it, plus the changes that VASP finds in r²SCAN, since our DFT code can't add it with our PAW files that hold 4f electrons in the core."], "caution": "The crystal's structure or ground state is in some doubt; see the notes after the results.", "values": {"band_gap_eV": 2.87, "gap_type": "indirect", "valence_top_at": "Γ", "conduction_bottom_at": "zone-boundary point k = (0, 1, 0)", "least_direct_gap_eV": 3.19, "least_direct_gap_at": "near k = (0.03, 0.92, −0.04)", "band_gap_with_spin_orbit_eV": 2.71, "least_direct_gap_with_spin_orbit_eV": 3.13}, "structure": {"cell": {"a": 7.575, "b": 13.123, "c": 7.98, "beta": 108.49}, "sites": [["K", "2a", 0, 0, 0], ["K", "4g", 0, 0.3352, 0], ["Pm", "4h", 0, 0.1669, 0.5], ["Ac", "2d", 0, 0.5, 0.5], ["Se", "4i", 0.2257, 0, 0.7158], ["Se", "8j", 0.2452, 0.3268, 0.7158]], "relaxed_in": "r²SCAN+rVV10", "starting_structure": "a calculated one from the Alexandria database"}, "ground_state": {"method": "r²SCAN+rVV10", "program": "our DFT code", "energy_above_hull_meV_per_atom": 7, "band_gap_eV": 2.39, "band_gap_with_spin_orbit_eV": 2.24, "magnetic_order_without_4f_moments": "none"}, "notes_on_the_results": {"notes": ["The gap with spin–orbit coupling is HSE06's, less the 0.16 eV that the coupling takes from the gap in VASP's r²SCAN on this structure. That is only an estimate, and may be too wide, since VASP's band edges weren't searched for. The least direct gap with it is estimated in the same way. The coupling can't be added in our DFT code, since our PAW files with 4f electrons in the core are only scalar-relativistic.", "The remaining notes are on the crystal's structure and ground state.", "The ground state's band edges weren't searched for again with spin–orbit coupling, so its gap with that may be too wide."]}, "run_times": {"this_property": ["Our DFT code, HSE06 single point with band energies (12 atoms, 3×3×3 k-mesh, bands at 7 k-points): 3.8 min on 32 vCPUs (Intel Xeon)."]}}